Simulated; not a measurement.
{"material": "amorphous Si₆₁La₃₉ oxynitride with 17% N", "nominal_atomic_percent": {"La": 14.64, "N": 10.62, "O": 51.84, "Si": 22.9}, "how_its_cells_were_made": "The learned potential PET-MAD-S 1.6 cooled 6 melts of about 100 atoms (starting temperature 3400 to 4200 K) at 75 to 92 K/ps, with its pressure corrected to DFT's, to 45% of their starting temperature, and then to 300 K in a few ps. VASP, in r²SCAN+rVV10 without spin, then relaxed each glass's atoms and volume at 0 K. Springs kept the hot anions from pairing. So fast a quench leaves more disorder than a real glass has, and the composition may really crystallise or unmix.", "cells": 6, "density": {"method": "The volume that VASP's r²SCAN+rVV10 gave after the learned potential's quench.", "known_error": "It was 4% from the measured density (root mean square) in 45 oxide glasses and dense films.", "g_per_cm3": 4.32}, "thermal_conductivity": {"method": "Calculated by the harmonic theory of Allen and Feldman, in r²SCAN+rVV10 without spin, by our plane-wave PAW DFT code. That relaxed each cell's atoms again at its volume, to 0.003 eV/Å, and found its force constants by perturbation theory, at 500 eV and Γ. They were interpolated to 4×4×4 wavevectors, with the long-ranged forces of the Born charges. A mode's diffusivity sums its couplings to the others by the heat flux, and we gave that sum's delta function a Gaussian's standard deviation of 1.3 meV, which is four spacings of the lower half of the modes. The modes have Bose–Einstein statistics, and the structure is frozen at every temperature. Anharmonicity, the long free paths of sound waves, any electrons' heat and a film's interfaces are left out.", "known_error": "It usually reads low, and it failed its check on films. For about 55 bulk oxide glasses at room temperature, it gave a median 0.8 of the measured value, and 0.65 to 1.1 for eight in ten. About a quarter of those were measured as diffusivities, which we multiplied by our own heat capacities. For 19 oxide and nitride films the median was 0.8 too, but that range was 0.5 to 1.6, and it predicted the changes between one laboratory's films no better than assuming none. In–Zn and In–Ga–Zn oxides read 0.45 to 0.75, and no oxide of Hf or Zr could be checked. Other temperatures are nearly unchecked, and the cold values can be much lower still, as Si₃N₄'s was at 100 K.", "numerical_tests": "In tests on three to fourteen oxide cells each, other k-points, a higher cutoff or HSE06 moved the value at 300 K by under 2%. Twice the atoms moved Al₂O₃'s by 2%, and SiO₂'s by −1 ± 8%. VASP's force constants, with our own sum, agreed within 3% in two cells.", "at_300_k_w_per_m_k": 0.668, "its_standard_error_over_the_cells": 0.01, "by_cell_at_300_k_w_per_m_k": {"1": 0.679, "2": 0.695, "3": 0.633, "4": 0.694, "5": 0.692, "6": 0.617}, "thermal_diffusivity_at_300_k_mm2_per_s": 0.338, "by_temperature_w_per_m_k": {"100 K": 0.353, "150 K": 0.475, "200 K": 0.56, "250 K": 0.622, "300 K": 0.668, "400 K": 0.73, "500 K": 0.768, "600 K": 0.792}}, "minimum_thermal_conductivity": {"method": "Cahill and Pohl's formula, for comparison, with the speeds of sound from Voigt's averages of VASP's r²SCAN+rVV10 elastic constants. For those a learned potential proposed how the ions follow a strain.", "known_error": "For about 75 oxides and nitrides, the value at 300 K was a median 1.0 times the measured one, and 0.7 to 1.6 for eight in ten. Such cells' Young's moduli average about a fifth under the measured ones, so the speeds are probably a tenth low.", "longitudinal_and_transverse_speeds_km_per_s": [5.14, 2.74], "at_300_k_w_per_m_k": 0.91, "at_high_temperature_w_per_m_k": 1.0}, "thermodynamics": {"method": "Our harmonic sums over the same r²SCAN+rVV10 modes of our DFT code, at constant volume.", "known_error": "They weren't checked against measurements. They leave out anharmonicity, expansion, the glass transition and the configurational entropy.", "heat_capacity_j_per_g_k": {"100 K": 0.192, "150 K": 0.282, "200 K": 0.353, "250 K": 0.411, "300 K": 0.457, "400 K": 0.525, "500 K": 0.568, "600 K": 0.597}, "vibrational_entropy_at_300_k_j_per_k_and_mole_of_atoms": 17.9, "zero_point_energy_mev_per_atom": 86.0}, "vibrations": {"method": "Our sums over the same harmonic r²SCAN+rVV10 modes and Allen–Feldman diffusivities of our DFT code, with the cells pooled. A participation ratio is 1 where all atoms share a mode's energy equally.", "known_error": "They weren't checked against measurements. In four cells of various glasses, VASP's wavenumbers agreed within about 5 cm⁻¹ (root mean square). So small a cell describes the lowest band poorly, and overstates a localised mode's participation ratio.", "columns": ["per cent of the modes", "their mean diffusivity in mm²/s", "per cent of the conductivity at 300 K", "their mean participation ratio at Γ", "per cent of the infrared intensity at Γ, by the Born charges of every cell"], "by_wavenumber_per_cm": {"0 to 100": [9.4, 0.571, 23.4, 0.17, 1.1], "100 to 200": [16.4, 0.39, 27.1, 0.34, 6.6], "200 to 300": [13.5, 0.31, 16.4, 0.41, 7.0], "300 to 400": [11.9, 0.301, 12.6, 0.39, 6.2], "400 to 500": [11.6, 0.311, 11.0, 0.4, 10.9], "500 to 600": [7.3, 0.238, 4.5, 0.34, 5.3], "600 to 700": [4.2, 0.111, 1.0, 0.21, 3.2], "700 to 800": [4.4, 0.109, 0.8, 0.17, 5.6], "800 to 900": [6.0, 0.106, 0.8, 0.13, 15.7], "900 to 1000": [8.2, 0.186, 1.5, 0.18, 23.5], "1000 to 1100": [5.4, 0.192, 0.8, 0.13, 10.7], "1100 to 1200": [1.6, 0.114, 0.1, 0.04, 3.7], "1200 to 1300": [0.1, 0.034, 0.0, 0.01, 0.2], "1300 to 1400": [0.1, 0.063, 0.0, 0.02, 0.2]}}, "dielectric_response": {"method": "Perturbation theory in r²SCAN+rVV10 by our DFT code, on a shifted 2×2×2 mesh, with the ions' part from the harmonic modes at Γ. One soft mode can dominate that part in a cell, so these are medians over every cell.", "known_error": "These weren't themselves checked against measurements. In 356 oxide cells both constants were a median 2% above those of a method in VASP, whose static constant erred by about 25% against measured oxides. That one was 1.6 to 1.8 times too high for five of nine films with much La or Zr, and only 0.4 to 0.6 of the four highest measured constants, those of Nb₂O₅, SrTa₂O₆, LaLuO₃ and a bismuth borate.", "electronic_dielectric_constant": 3.38, "static_dielectric_constant": 12.6, "mean_born_charges_e": {"La": 4.01, "N": -2.38, "O": -2.06, "Si": 3.2}}, "run_times": ["r²SCAN+rVV10 relaxation, perturbation theory with a field and Allen–Feldman sums in our DFT code, 6 runs (96 to 101 atoms): 490 to 619 s each on 16 vCPUs (AMD EPYC)."]}